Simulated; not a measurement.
{"title": "the first reaction of F₂ near the C–C back bond of (*C)₂CF₂, on diamond(100)-(2×1), with one F on each dimer atom (after 1 F₂)", "sort": "an etchant's first reaction at a bond", "process": "chemical etching, by neutral molecules or atoms in a vacuum, with no ions, light or solvent", "equation": "the surface + F₂(g) → 2 F (near the surface, with no covalent bond to it), with none of the surface's bonds parted", "notation": "A star marks an atom that is bound to the rest of the solid, a dot a dangling bond, and (g) one molecule or atom in the gas.", "surface": "diamond(100)-(2×1), with one F on each dimer atom. It was made from the H-ended face, with F in place of each H. The surface had already been through (*C)₂(*CF)CF + F₂(g) → (*C)₂CF₂ + *CF₂. Each earlier step gave the lowest such product that a search found, whatever its barrier.", "molecules": ["F₂, fluorine"], "method": {"slab": "The slab was cut from the bulk crystal, with 8 atomic layers and a back of H-ended dimers. The lowest 3 layers and their H are held. For this record DFT relaxed all but the 64 held atoms of the slab's 162 (C₁₂₈H₁₆F₁₈), in a periodic cell of 10.06 by 10.06 Å at 90° (1.01 nm²) that is 25 Å high.", "dft": "Plane-wave PAW DFT, with a cutoff of 570 eV (around which the plane waves fade out), a 2×2 mesh of k-points shifted from Γ by 0.5 and 0.5 of a step, Gaussian smearing of 0.01 eV and a dipole correction. Each gas is one molecule in a box, at the same cutoff. Structures were converged on r²SCAN+rVV10's own forces, to 0.03 eV/Å unless a doubt says otherwise, by our optimiser, in which a learned potential only chooses the next point. Each energy is then a single point with a search for lower electronic states, magnetic ones included. The values in HSE06-D3(BJ), rev-vdW-DF2 and RPBE are such single points on r²SCAN+rVV10's structures, and not those methods' own minima or saddles. RPBE has no dispersion term, so can put a state that dispersion binds, as it does a large adsorbed molecule, far too high.", "search": "Paths were searched with the potential PET-MAD (PET-MAD-S 1.6, learned from r²SCAN without spin), with D3(BJ) added. From 5 choices of reacting atoms it relaxed 100 poses with the bonds half made, tried to climb from 9 of them to saddles, and drove the bonds from 10 other starts, and found 9 paths, repeats included. The choices were of these sorts: end on; side on. 2 of the lowest paths were then tried in DFT. The record gives one that runs downhill from the gas if there is one, and otherwise the lowest, preferring those without side reactions. Each saddle has a negative curvature in DFT, and was followed down on both sides. A lower path, or another reaction altogether, may exist. Any barrier between the gas and the path's start wasn't searched for in DFT. Beside those counts, a second search from 27 new starts, with another learned potential, offered DFT no further path. Paths that begin after some other reaction were refused. That was so for 1 of the first search's tries, so another reaction may come first.", "zero_point_terms": "They are harmonic, from the vibrations of 7 atoms at and around the reacting bonds, with all the others held.", "warnings": "The optimiser's points go through the program's interface for dynamics, which can warn of a trajectory's energy whenever the search jumps to an unrelated structure. A real change of electronic state at a given structure shows against its single point, and is then listed as a doubt."}, "known_errors": ["Where 17 saddles from the same search were set against experiments, mostly for small molecules on silicon and metals, r²SCAN+rVV10's energy from the gas was off by 0.38 eV on average (70% of their mean size), and too low in 16. Against seven measured activation energies of eliminations from silanes, halodisilanes and germanes in the gas, r²SCAN+rVV10 with zero-point terms was off by 0.18 eV on average (8%), and missed our mark on the changes between like reactions (0.28 eV off, or about 100% of their mean size). On those molecules ωB97M-V (7%) and CCSD(T) (5%) met our marks. The highest step of one atom's removal didn't predict the measured activation energies of eight whole etches of Si and SiO₂, and missed our mark. Three of those, all by halogens or their atoms, had a stage for which no path to a stable product was found, and the other five were off by 0.8 eV on average (about 80%).", "In a random 44 steps with a whole barrier, a harder search from another seed moved that by a mean 0.04 eV (3%), and lowered no highest saddle by over 0.05 eV, but in two it found only a barrier 0.3 or 0.5 eV (5 or 48%) higher. Of eight with a partial or stray path, it lowered one by 1.05 eV (75% of those barriers' mean). Of 11 with no barrier, it gave a saddle in one. ", "Energies are electronic ones, extrapolated to no smearing, with no zero-point, thermal or entropy terms and no spin–orbit coupling. They hold for this slab and coverage, and the slab's size wasn't varied for this case.", "A surface that earlier steps prepared may not be in its lowest form. ", "Only this bond was searched, so the etchant may react more easily at another. ", "An earlier step can leave the site far uphill, by up to 4 eV on diamond and SiC and about 1 eV on H-ended (110) faces of Si and Ge. The next step can relieve that strain, which may then be half or more of its reaction energy."], "doubts": ["Some of these results are doubtful; see the notes after them."], "reacting_bonds": {"mechanism_searched": "A search for the cleavage of just this bond found no path from the whole etchant and surface. So this one asked only for one F–F bond's parting beside it, and the equation tells what followed.", "how_the_search_began": "end on", "bonds_to_break": ["F163–F164"], "pairs_that_the_search_drew_together": ["C113–F163"]}, "outcome": "One saddle was found on the path. The path's end is barely a minimum, and would hardly last.", "values": [{"quantity": "barrier", "definition": "The energy of the saddle less that of the path's start.", "eV": {"r²SCAN+rVV10": 1.64, "HSE06-D3(BJ)": 1.53, "rev-vdW-DF2": 2.13, "RPBE": 1.87}, "agreement": "The slab's 3 methods with dispersion span 0.60 eV, or 37% of r²SCAN+rVV10's value.", "zero_point_term_to_add_eV": {"r²SCAN+rVV10": -0.07}}, {"quantity": "saddle's energy from the gas", "definition": "The energy of the saddle less that of the reactants apart. It's negative where the saddle lies below the gas's level.", "eV": {"r²SCAN+rVV10": 1.51, "HSE06-D3(BJ)": 1.49, "rev-vdW-DF2": 2.06, "RPBE": 1.96}, "agreement": "The slab's 3 methods with dispersion agree on the sign, and span 0.57 eV, or 38% of r²SCAN+rVV10's value. RPBE, without dispersion, has the same sign as r²SCAN+rVV10.", "zero_point_term_to_add_eV": {"r²SCAN+rVV10": -0.05}}, {"quantity": "reverse barrier", "definition": "The energy of the saddle less that of the path's end.", "eV": {"r²SCAN+rVV10": 0.02, "HSE06-D3(BJ)": -0.01, "rev-vdW-DF2": 0.01, "RPBE": -0.02}, "agreement": "The slab's 3 methods with dispersion lie on both sides of zero, and span 0.03 eV.", "zero_point_term_to_add_eV": {"r²SCAN+rVV10": -0.01}}, {"quantity": "largest rise", "definition": "Each method's own largest rise from one state to a later one, between the reactants and the products, among the states that it calculated. In r²SCAN+rVV10 it's from the path's start to the saddle.", "eV": {"r²SCAN+rVV10": 1.64, "HSE06-D3(BJ)": 1.54, "rev-vdW-DF2": 2.13, "RPBE": 1.98}, "agreement": "The slab's 3 methods with dispersion span 0.59 eV, or 36% of r²SCAN+rVV10's value.", "zero_point_term_to_add_eV": {"r²SCAN+rVV10": -0.07}}, {"quantity": "adsorption energy", "definition": "The energy of the path's start less that of the reactants apart. It's negative where the gas binds, before it reacts. Only places near the reacting sites were searched.", "eV": {"r²SCAN+rVV10": -0.13, "HSE06-D3(BJ)": -0.04, "rev-vdW-DF2": -0.07, "RPBE": 0.09}, "agreement": "The slab's 3 methods with dispersion agree on the sign, and span 0.09 eV, or 69% of r²SCAN+rVV10's value. RPBE, without dispersion, has the opposite sign to r²SCAN+rVV10.", "zero_point_term_to_add_eV": {"r²SCAN+rVV10": 0.01}}, {"quantity": "reaction energy", "definition": "The energy of the path's end less that of the reactants apart. It's negative where the step releases energy. The product is the minimum in which this path ends, and may not be the lowest.", "eV": {"r²SCAN+rVV10": 1.49, "HSE06-D3(BJ)": 1.51, "rev-vdW-DF2": 2.05, "RPBE": 1.98}, "agreement": "The slab's 3 methods with dispersion agree on the sign, and span 0.56 eV, or 38% of r²SCAN+rVV10's value. RPBE, without dispersion, has the same sign as r²SCAN+rVV10.", "zero_point_term_to_add_eV": {"r²SCAN+rVV10": -0.04}}], "rate_constants": {"about": "log₁₀ of rates in s⁻¹ over one saddle at one site, by harmonic transition-state theory. Each takes its method's energies, and r²SCAN+rVV10's quantum vibrations of the atoms that the zero-point terms cover, with those under 50 cm⁻¹ raised to that. The spread is that of the methods with dispersion. It isn't the whole error, since tunnelling, other paths, anharmonic motion and the other atoms' entropy are left out. None is given where a barrier is too low for the theory, or from a molecule that the method binds by under 3kT. They haven't been checked against measurements, and aren't rates of growth or etching.", "tables": [{"of": "From the gas over the saddle. It's for a free site and an ideal gas at 1 Torr, and holds while adsorbed molecules mostly desorb again. None is given where they would mostly fill the site.", "rates": [{"celsius": 25, "log10_per_second": {"r²SCAN+rVV10": -20.9, "HSE06-D3(BJ)": -20.6, "rev-vdW-DF2": -30.2, "RPBE": -28.4}, "spread_in_decades": 9.6}, {"celsius": 250, "log10_per_second": {"r²SCAN+rVV10": -9.8, "HSE06-D3(BJ)": -9.6, "rev-vdW-DF2": -15.1, "RPBE": -14.1}, "spread_in_decades": 5.5}, {"celsius": 600, "log10_per_second": {"r²SCAN+rVV10": -3.7, "HSE06-D3(BJ)": -3.6, "rev-vdW-DF2": -6.9, "RPBE": -6.3}, "spread_in_decades": 3.3}]}, {"of": "From the path's start over the saddle. The molecule can desorb instead, so this doesn't rank gases by how readily they react.", "rates": [{"celsius": 25, "log10_per_second": {"r²SCAN+rVV10": -13.9, "HSE06-D3(BJ)": null, "rev-vdW-DF2": null, "RPBE": null}}]}]}, "notes": ["Where two minima follow each other on the path, the saddle between them wasn't located. They can differ in conformation or in bonding."], "states": {"about": "All of these are r²SCAN+rVV10's, unless a key names another method. An atom's number is its place in the cell, and a bonded neighbour is any atom within about 1.3 times the sum of the covalent radii, which at a saddle can be a mere contact. Energies count from the surface before the step, with any arriving gas far away. An imaginary wavenumber is from DFT's curvature along a direction that the optimiser's model gave, so its size is a lower limit. Atoms' moments are Hirshfeld's. A slab's gap and edges are those of the whole thin slab at its k-points, surface states and underside included, so they aren't the material's own. Those points omit Γ, so they can overstate even the slab's gap, and serve only to compare states. Where a molecule has no bound empty level, its LUMO is a state of its box. The dipole is the whole cell's, and is positive where its positive end is on top.", "in_order": [{"state": "the surface before the step", "is": "a minimum", "bonded_neighbours_Å": {"C113": "F145 1.34, F161 1.37, C98 1.57, C102 1.61"}, "bader_charges_e": {"C113": 1.2}, "gap_eV": {"r²SCAN+rVV10": 4.04, "HSE06-D3(BJ)": 4.46}, "band_edges_from_the_vacuum_eV": {"r²SCAN+rVV10": {"highest_filled": -8.46, "lowest_empty": -4.42}, "HSE06-D3(BJ)": {"highest_filled": -9.24, "lowest_empty": -4.78}}, "dipole_e_Å": -2.32}, {"state": "the arriving gas", "is": "a molecule of F₂", "lengths_Å": {"F163–F164": 1.4}, "bonded_neighbours_Å": {"F163": "F164 1.40", "F164": "F163 1.40"}, "bader_charges_e": {"F163": 0.0, "F164": 0.0}, "homo_lumo_gap_eV": {"r²SCAN+rVV10": 4.73, "HSE06-D3(BJ)": 7.19}}, {"state": "the path's start", "is": "a minimum", "energy_eV": -0.13, "lengths_Å": {"F163–F164": 1.4, "C113–F163": 6.38}, "bonded_neighbours_Å": {"C113": "F145 1.33, F161 1.37, C98 1.57, C102 1.61", "F163": "F164 1.40", "F164": "F163 1.40"}, "bader_charges_e": {"C113": 1.2, "F163": 0.0, "F164": 0.0, "sum over the atoms from the gas": 0.0}, "gap_eV": {"r²SCAN+rVV10": 3.26, "HSE06-D3(BJ)": 4.46}, "dipole_e_Å": -2.32}, {"state": "intermediate 1", "is": "a minimum", "energy_eV": -0.12, "lengths_Å": {"F163–F164": 1.4, "C113–F163": 3.72}}, {"state": "the saddle", "is": "a saddle", "energy_eV": 1.51, "lengths_Å": {"F163–F164": 3.09, "C113–F163": 3.34}, "imaginary_wavenumber_per_cm": 44, "bonded_neighbours_Å": {"C113": "F145 1.34, F161 1.37, C98 1.57, C102 1.61", "F163": "none", "F164": "none"}, "bader_charges_e": {"C113": 1.19, "F163": -0.01, "F164": -0.01, "sum over the atoms from the gas": -0.03}, "moments_muB": {"cell": 2.0, "F164": 0.98, "F163": 0.97}, "gap_eV": {"r²SCAN+rVV10": 0.51, "HSE06-D3(BJ)": 2.23}, "dipole_e_Å": -2.37}, {"state": "the path's end", "is": "a minimum", "energy_eV": 1.49, "lengths_Å": {"F163–F164": 3.32, "C113–F163": 3.32}, "bonded_neighbours_Å": {"C113": "F145 1.34, F161 1.37, C98 1.56, C102 1.61", "F163": "none", "F164": "none"}, "bader_charges_e": {"C113": 1.19, "F163": -0.02, "F164": -0.04, "sum over the atoms from the gas": -0.05}, "moments_muB": {"cell": 2.0, "F163": 0.97, "F164": 0.95}, "gap_eV": {"r²SCAN+rVV10": 0.63, "HSE06-D3(BJ)": 2.34}, "dipole_e_Å": -2.41}]}, "structures": {"about": "Positions in Å of the reacting groups and the atoms that hold them, with the vacuum along +z. The minima and saddles are r²SCAN+rVV10's. The slab is periodic in its plane, so two bonded atoms may be printed a cell apart.", "the path's start": "C98 6.26 8.91 12.33; C102 8.78 8.65 12.37; C113 7.49 8.86 13.30; F145 8.11 9.81 14.01; F161 6.86 8.28 14.37; F163 8.84 13.95 17.05; F164 8.76 5.18 16.53", "the saddle": "C98 6.26 8.91 12.33; C102 8.79 8.65 12.36; C113 7.49 8.87 13.30; F145 8.12 9.81 14.01; F161 6.86 8.29 14.37; F163 8.38 9.68 16.42; F164 6.89 6.99 16.66", "the path's end": "C98 6.26 8.91 12.33; C102 8.78 8.65 12.36; C113 7.49 8.86 13.30; F145 8.11 9.81 14.01; F161 6.87 8.27 14.36; F163 8.28 9.66 16.42; F164 7.44 6.45 16.48"}, "notes_on_the_results": {"doubts": ["The total spin changes between intermediate 1 and the saddle. The crossing between the spin states wasn't calculated, and may lie higher or slow the step.", "At the saddle none of the step's own bonds is clearly forming or breaking: each is either well beyond a bond's length or little changed by the unstable mode, in which F164 moves most. So it's either a very loose saddle or that of another motion on the way, such as a group's turning. Values that rest on it are this path's, and a better path may lie lower."]}, "run_times": ["r²SCAN+rVV10 relaxation, with the learned potential PET-MAD choosing the steps, 11 runs (160 to 164 atoms): 43 to 317 s each on 16 vCPUs (AMD EPYC, AMD EPYC 9755, AMD EPYC 9R45, Intel Xeon, Intel Xeon 6975P-C).", "r²SCAN+rVV10 single point, with a search for lower electronic states, 18 runs (160 to 164 atoms): 139 to 2,525 s each on 16 vCPUs (AMD EPYC, AMD EPYC 9755, Intel Xeon, Intel Xeon 6975P-C, Intel Xeon Platinum 8375C).", "search for the lowest product with the learned potential PET-MAD and D3(BJ), 2 runs (162 to 164 atoms): 485 to 497 s each on 16 vCPUs (AMD EPYC, Intel Xeon).", "r²SCAN+rVV10 relaxation of a molecule in the DFT code, with the learned potential PET-MAD choosing the steps (2 atoms): 16 s on 8 vCPUs (AMD EPYC).", "r²SCAN+rVV10 single point of a molecule in the DFT code, with a search for lower electronic states (2 atoms): 18 s on 8 vCPUs (AMD EPYC).", "relaxations with the learned potential PET-MAD and D3(BJ) (162 atoms): 347 s on 8 vCPUs (AMD EPYC).", "search for the step's paths with the learned potential PET-MAD and D3(BJ), 2 runs (164 atoms): 3,201 to 5,368 s each on 16 vCPUs (AMD EPYC, Intel Xeon).", "starts for a second search with the learned potential PET-MAD and D3(BJ), 2 runs (164 atoms): 292 to 581 s each on 8 vCPUs (AMD EPYC, Intel Xeon).", "searches for saddles and their ends with a learned potential, and not DFT, 2 runs (164 atoms): 238 to 306 s each on one shared H100.", "single points on a second search's paths with the learned potential PET-MAD and D3(BJ) (164 atoms): 66 s on 4 vCPUs (Intel Xeon).", "r²SCAN+rVV10 search for saddles and their ends in the DFT code, with the learned potential PET-MAD choosing the steps, 3 runs (164 atoms): 5,454 to 29,139 s each on 16 vCPUs (AMD EPYC, AMD EPYC 9755, Intel Xeon 6975P-C).", "rev-vdW-DF2 single point of a molecule in the DFT code, with a search for lower electronic states (2 atoms): 8 s on 8 vCPUs (AMD EPYC).", "RPBE single point of a molecule in the DFT code, with a search for lower electronic states (2 atoms): 5 s on 8 vCPUs (AMD EPYC).", "HSE06-D3(BJ) single point of a molecule in the DFT code, with a search for lower electronic states (2 atoms): 14 s on 8 vCPUs (AMD EPYC).", "ωB97M-V single point of a molecule in the DFT code, with a search for lower electronic states (2 atoms): 33 s on 8 vCPUs (AMD EPYC).", "rev-vdW-DF2 single point, with a search for lower electronic states, 3 runs (162 to 164 atoms): 117 to 425 s each on 16 vCPUs (AMD EPYC, Intel Xeon, Intel Xeon 6975P-C).", "RPBE single point, with a search for lower electronic states, 3 runs (162 to 164 atoms): 90 to 185 s each on 16 vCPUs (AMD EPYC 9755, Intel Xeon, Intel Xeon 6975P-C).", "HSE06-D3(BJ) single point, with a search for lower electronic states, 3 runs (162 to 164 atoms): 21 to 23 s each on one H100.", "ωB97M-V single point, with a search for lower electronic states, 3 runs (162 to 164 atoms): 55 to 58 s each on one H100.", "r²SCAN+rVV10 force constants by finite differences in the DFT code, 7 runs (162 to 164 atoms): 750 to 5,378 s each on 16 vCPUs (AMD EPYC 9755, Intel Xeon, Intel Xeon 6975P-C, Intel Xeon Platinum 8375C).", "r²SCAN+rVV10 force constants by finite differences in the DFT code (2 atoms): 20 s on 8 vCPUs (AMD EPYC).", "rev-vdW-DF2 single points on 3 structures in the DFT code, with a search for lower electronic states (164 atoms): 1,415 s on 16 vCPUs (Intel Xeon 6975P-C).", "RPBE single points on 3 structures in the DFT code, with a search for lower electronic states (164 atoms): 2,346 s on 16 vCPUs (AMD EPYC 9755).", "HSE06-D3(BJ) single points on 3 structures in the DFT code, with a search for lower electronic states (164 atoms): 151 s on one H100.", "search for open lines to the bond with the learned potential PET-MAD and D3(BJ) (164 atoms): 2,607 s on 16 vCPUs (AMD EPYC 9755).", "search for an intact product with the learned potential PET-MAD and D3(BJ) (164 atoms): 1,360 s on 16 vCPUs (AMD EPYC 9755)."]}